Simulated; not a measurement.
{"formula": "Sr2MgGe2O7", "space_group": "P-42_1m", "property": "spin–orbit splittings at the band edges", "method": {"name": "r²SCAN with spin–orbit coupling", "program": "dft", "known_error": "In our tests on 11 semiconductors with no atom heavier than tellurium, r²SCAN's split-off energies were typically 5% under the measured ones (in Carrier and Wei, arXiv:cond-mat/0403409), while its gaps are usually too narrow, and its spin splittings have had only one test against measurement (Sakano et al., arXiv:1205.3005)."}, "notes": ["The bands, and so the gap, were made self-consistent with spin–orbit coupling, with no atom moved.", "The remaining notes are on the crystal's structure and ground state.", "The gap in r²SCAN is typically 20 to 30% too narrow, by our tests."], "structure": {"cell": {"a": 8.175, "c": 5.318}, "sites": [["Sr", "4e", 0.1652, 0.6652, 0.4917], ["Mg", "2a", 0, 0, 0], ["Ge", "4e", 0.3572, 0.8572, 0.0505], ["O", "2c", 0, 0.5, 0.8168], ["O", "4e", 0.3616, 0.8616, 0.7261], ["O", "8f", 0.0816, 0.1783, 0.7949]], "relaxed_in": "r²SCAN", "starting_structure": "a calculated one from the Materials Project"}, "values": {"r²SCAN_gap_without_the_coupling_eV": 4.38, "r²SCAN_gap_with_the_coupling_eV": 4.38, "valence_top_at": "Z", "conduction_bottom_at": "Γ", "valence_spin_splitting_meV": 0, "valence_spin_splitting_coefficient_α_eV_Å": "under 0.05", "conduction_spin_splitting_meV": 0, "conduction_spin_splitting_coefficient_α_eV_Å": "under 0.05"}, "ground_state": {"method": "r²SCAN", "program": "dft", "energy_above_hull_meV_per_atom": 0, "magnetic_order": "none"}, "notes_on_the_results": {"notes": ["Without the coupling, neither edge is a threefold level that lies clear of the other bands, so no split-off energy is given.", "Spins at the valence edge: the band's two branches lie within 1 meV of each other. Near Z they have no splitting that is linear in k, or one with a coefficient under 0.05 eV Å.", "Spins at the conduction edge: the band's two branches lie within 1 meV of each other. Near Γ they have no splitting that is linear in k, or one with a coefficient under 0.05 eV Å."]}, "run_times": {"this_property": ["r²SCAN+SOC single point with band energies (24 atoms, 24 k-points, with a search for the band edges): 6.0 min on 16 vCPUs (AMD EPYC)."]}}